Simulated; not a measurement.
{"formula": "TiCo3Ga2", "space_group": "P-3m1", "property": "electric field gradients and quadrupole couplings", "method": {"name": "r²SCAN", "program": "dft", "known_error": "In our tests on 74 crystals, none a known magnet or with a U, 83 quadrupole couplings lay typically 10% from the measured ones, but small ones can be far off, and in four salts with nearly degenerate d orbitals Fe's Mössbauer splittings were mostly 1.6 to 3 times too large."}, "notes": ["The gradients are for atoms at rest. Vzz is the tensor's principal value of largest size. A coupling is the size of eQVzz/h, for the isotope's tabulated quadrupole moment Q (Stone, IAEA, INDC(NDS)-0833, 2021). A site's number counts its element's sites in the structure's order.", "The gradients are those of the magnetic state, whose order, uneven filling of the orbitals or slight distortion can give a site a gradient or an asymmetry that the structure's symmetry forbids. Where it makes a site's atoms differ, the largest is given. An NQR line leaves out the hyperfine field of that order, which would split it.", "The remaining notes are on the crystal's structure and ground state.", "r²SCAN puts the magnetic metals Cr, Fe and Co too low in energy beside many of their compounds, so one that has been made can seem unstable, most of all where that element is among its competing phases.", "r²SCAN can give a metal moments that are too large, or that the real one lacks, and can choose the wrong order."], "caution": "Some of these results are doubtful; see the notes after them.", "structure": {"cell": {"a": 4.092, "c": 10.011}, "sites": [["Ti", "2d", "1/3", "2/3", 0.1683], ["Co", "2c", 0, 0, 0.2526], ["Co", "2d", "1/3", "2/3", 0.4182], ["Co", "2d", "1/3", "2/3", 0.9165], ["Ga", "1a", 0, 0, 0], ["Ga", "1b", 0, 0, 0.5], ["Ga", "2d", "1/3", "2/3", 0.669]], "relaxed_in": "r²SCAN", "starting_structure": "a calculated one from the Alexandria database"}, "values": {"sites": {"Ti": {"Vzz_1e21_V_per_m2": -0.23, "asymmetry": 0.88, "isotope": "49Ti", "quadrupole_coupling_size_MHz": 1.36, "highest_NQR_line_MHz": 0.267}, "Co1": {"Vzz_1e21_V_per_m2": -0.84, "asymmetry": 0.14, "isotope": "59Co", "quadrupole_coupling_size_MHz": 8.54, "highest_NQR_line_MHz": 1.83}, "Co2": {"Vzz_1e21_V_per_m2": 1.69, "asymmetry": 0.64, "isotope": "59Co", "quadrupole_coupling_size_MHz": 17.2, "highest_NQR_line_MHz": 3.52}, "Co3": {"Vzz_1e21_V_per_m2": -0.2, "asymmetry": 0.74, "isotope": "59Co", "quadrupole_coupling_size_MHz": 1.99, "highest_NQR_line_MHz": 0.402}, "Ga1": {"Vzz_1e21_V_per_m2": 0.88, "asymmetry": 0.06, "Vzz_axis": "along c (towards a neighbouring Co)", "isotope": "69Ga", "quadrupole_coupling_size_MHz": 3.63, "highest_NQR_line_MHz": 1.82}, "Ga2": {"Vzz_1e21_V_per_m2": -0.89, "asymmetry": 0.36, "Vzz_axis": "at right angles to c", "isotope": "69Ga", "quadrupole_coupling_size_MHz": 3.69, "highest_NQR_line_MHz": 1.88}, "Ga3": {"Vzz_1e21_V_per_m2": 0.48, "asymmetry": 0.65, "Vzz_axis": "at 47° to its shortest bond (to Co)", "isotope": "69Ga", "quadrupole_coupling_size_MHz": 1.99, "highest_NQR_line_MHz": 1.06}}}, "ground_state": {"method": "r²SCAN", "program": "dft", "energy_above_hull_meV_per_atom": 8, "magnetic_order": "antiferromagnetic"}, "notes_on_the_results": {"notes": ["By Löwdin's projections, Ga1's p orbital along the axis of Vzz holds 0.95 electrons, and the two across it 0.98 each on average; Ga2's p orbital along the axis of Vzz holds 0.83 electrons, and the two across it 0.81 each on average; Ga3's p orbital along the axis of Vzz holds 0.89 electrons, and the two across it 0.91 each on average. These counts move charge from anions to cations, so they compare only between sites with like neighbours, and to about 0.03 electron. In our tests an imbalance of under 0.2 electron followed the gradient poorly.", "At Ti, Co1, Co2 and Co3, a coarser mesh of k-points may change the gradient by up to a quarter, or by 0.04 × 10²¹ V/m² where it is small.", "Where the asymmetry is near 1, Vzz's sign and axis say little.", "The remaining notes are on the crystal's structure and ground state.", "In its magnetic order, a distortion strains the crystal by up to 2.5% and shifts atoms by up to 0.02 Å, which is averaged out in the structure that is given."]}, "run_times": {"this_property": ["r²SCAN single point with electric field gradients, 2 runs (24 atoms, spin-polarised): 1.7 min (288 k-points) and 2.2 min (648 k-points) on 16 vCPUs (AMD EPYC).", "r²SCAN single point (24 atoms, 288 k-points, spin-polarised): 95 s on 16 vCPUs (AMD EPYC).", "Together these used 87 vCPU-minutes."]}}